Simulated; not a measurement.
{"title": "A matched pair for the selective deposition of Ru: RuO₄, with no inhibitor, on Cu(100) and on SiO₂", "precursor": "RuO₄ [ruthenium tetroxide]", "co-reactant": "H₂ [hydrogen]", "series": ["Selective deposition: RuO₄ [ruthenium tetroxide], with no inhibitor, on two surfaces. The first is each member in turn, and the second is amorphous SiO₂ with 4.1 OH per nm²", "Selective deposition: each precursor, with no inhibitor, on two surfaces. The first is bare Cu(100), and the second is amorphous SiO₂ with 4.1 OH per nm²"], "method": "Plane-wave PAW DFT, on periodic slabs. Learned potentials quenched any glass and proposed the poses and paths, and r²SCAN+rVV10 refined the lowest, so it gives the structures, bond lengths and charges. The other functionals' energies are single points on those structures, with hybrids only where the slab has a gap. A lower pose or path may exist, and only a few sorts of first reaction were searched.", "known_errors": "Such calculations failed our test of whether they predict a measured selectivity. A kinetic rule, which we fixed beforehand, turned their energies into a call of growth on one surface, on the other, or with no selectivity. It was right for 22 of 50 published cases (44%), where always saying “no selectivity” is right for 25. Of the 25 selective cases it got 6 and had 3 backwards, and it called 9 of the other 25 selective. Where all the functionals agreed it was right for 19 of 38. On 24 further cases it got 11, as does that same guess. This tests the slabs, the energies and that rule together, and says nothing of any one energy's accuracy. The simpler comparisons of rates that are given here weren't tested themselves, and neither they nor the methods' agreement should be read as a forecast of whether or where a film grows. Each surface is one small, ideal patch, which is taken to stay as it is. A rate is that of the most reactive site that was found, however scarce, so a face with few such sites can seem as reactive as one with many. Steps, grain boundaries, dirt, later reactions, the precursor's decomposition in the gas and the growth of nuclei are left out, so a ratio of first steps' rates isn't a film's selectivity. This method's transition states missed our check against measurements: r²SCAN+rVV10 put 18 of 19, mostly of small molecules on silicon and metals, lower against the gas than experiments do, and was off by 0.38 eV on average (76% of their mean size, or 3.7 decades in a rate at 250 °C), and rev-vdW-DF2 by 0.30 eV (59%). A second check judged r²SCAN+rVV10's mean errors by pass marks that we fixed beforehand. Its measurements are mostly of small molecules, and its desorptions mostly of weakly bound ones, near 200 K. The 55 free-energy barriers to desorption from metals were 22% off, mostly too high, which passes, but is no better than guessing one value for all (rev-vdW-DF2 was 30% off, mostly too low, and misses). Without Au and Ag r²SCAN+rVV10's error is 32%, which would miss. The 31 on bare oxides and graphite were 18% off, which passes (rev-vdW-DF2 was 29% off, and misses). The 20 prefactors of desorption were 1.5 decades off, mostly too high, which only just passes, but is no better than guessing one value for all. The 16 free-energy barriers to a first reaction on metals were 26% off, mostly too low, which misses (rev-vdW-DF2 was 26% off, mostly too low, and misses). The 14 free-energy barriers to a layer's decomposition on metals were 51% off, mostly too high, which misses, and is no better than guessing one value for all (rev-vdW-DF2 was 50% off, and misses). The worst was four times too high, in a perfect layer that left its fragments no free site, and 3 more layers gave no value. The 10 chances that a precursor reacts at a collision were 4.2 decades off, too high in 8, which misses, and is no better than guessing one value for all (rev-vdW-DF2 was 4.0 decades off, too high in 8, and misses). About half of those references are our estimates from the dose that saturates a face, whereas the calculation is for its best site. The 12 chances that H₂ or CH₄ reacts at a collision with a metal were 1.6 decades off, too high in 12, which passes (rev-vdW-DF2 was 1.0 decades off, too high in 10, and passes). The 43 full layers' densities were 27% off, which misses. On metals the outcome was right for 42 of 43 molecules that react on heating, and 18 of 27 that leave whole, which misses. Another 5 of its slowest cases hadn't ended. No rate was checked for a precursor of Mo, Ru or Hf, on a native oxide, or for any precursor on a layer. The SiO₂ slab isn't in its lowest form. The values here count from the slab as it was prepared, unless they say otherwise.", "definitions": "Energies are electronic ones, in eV, with no zero-point term. A binding energy, a top and a reaction energy count from the surface and the molecule apart, and are negative where they lie lower. A reaction's top is its highest saddle, or what stands in for one, and its products may lie higher still. Its barrier is that top above the whole molecule's bound state, as it's given. No barrier was searched between that state and the gas or a path's start, so the desorption barrier is taken as the binding's size. A reaction's values are those of the site where its path was followed, and its product may lie lower at another. A table of the fastest reaction's rates takes each method's own fastest at each temperature. A star marks what is bound to the surface, and ·H a molecule or ligand that has taken up a hydrogen.", "rates": {"about": "Rates are by transition-state theory, from each named method's energies on r²SCAN+rVV10's structures, with a value for each temperature. The spread is the range of the methods' logarithms. rev-vdW-DF2 and optB88-vdW are close kin, so their agreement shows little. Gases are ideal, with their translation, rigid rotation, symmetry number and spin. Calculated vibrations are r²SCAN+rVV10's harmonic ones, of the whole molecule and of the surface's light atoms that it engages. A small imaginary one counts as real, and any under 50 cm⁻¹ is raised to that. Every site is taken to cover 0.2 nm², to match the calculated one, to ignore its neighbours and to trap each molecule that strikes it while it's empty. Desorption follows from that by detailed balance. “At once” marks a constant over kT/h, about 10¹³ s⁻¹, where this theory fails and no spread is given. A reaction's rate is how fast an unreacted site is converted for good, if that were its only reaction. A product can fall back until its by-product leaves, or until a further step uses it up, which is assumed to take a second. Only the time that a site spends unreacted is counted, so a rate can exceed that step's. An H atom that splits off an arriving molecule on a metal is assumed not to return. The rate includes the wait for a molecule, so it can't exceed the collisions, and methods that all reach that limit may still differ on the barrier. Tunnelling, other conformers and a weakly bound molecule's free gliding are left out, so the spread isn't the whole error. These are single steps on an ideal face, and not rates of growth.", "celsius": [150, 250, 350], "pressures_Pa": {"precursor": 10, "co-reactant": 100}}, "surfaces": {"Cu(100)": {"is": "bare Cu(100)", "work_function_eV": {"r²SCAN+rVV10": 4.66}}, "SiO₂": {"is": "amorphous SiO₂ with 4.1 OH per nm²", "note": "This is one patch of 1.5 nm² of one glass, whose sites differ from each other and from other patches'. It has strained small rings, and hollows about 5 Å deep.", "slab's_band_edges_from_the_vacuum_eV": {"r²SCAN+rVV10": {"highest_filled": -8.15, "lowest_empty": -1.93}, "HSE06-D3(BJ)": {"highest_filled": -9.09, "lowest_empty": -1.75}}}}, "precursor_on_the_clean_surfaces": {"Cu(100)": {"cell": "1.01 nm², 64 atoms before the gas, 4×4 k-points and 540 eV", "whole_molecule": {"held_by": "6 bonds between its O and the face's Cu and 2 bonds between its Ru and the face's Cu", "shortest_distances_Å": {"its O to the face's Cu": 1.92, "its Ru to the face's Cu": 2.8}, "its_most_stretched_bond": "Ru–O, by 15%", "bader_charge_of_the_bound_molecule_e": -1.8, "binding_energy_eV": {"r²SCAN+rVV10": -3.67, "rev-vdW-DF2": -2.63, "optB88-vdW": -2.76, "spread": "1.04 eV (28%)"}, "vibrations": "calculated", "desorption": {"log10_prefactor_per_second_at_250_C": 16.1, "log10_rate_constant_per_second": {"r²SCAN+rVV10": [-26.9, -18.7, -13.1], "rev-vdW-DF2": [-14.5, -8.7, -4.7], "optB88-vdW": [-16.1, -9.9, -5.8], "spread": [12.4, 10.0, 8.4]}}}, "fastest_reaction_by_r²SCAN+rVV10_at_250_C": {"equation": "RuO₄ → RuO₃* + O*", "doubts": ["Some of these results are doubtful; see the notes after them."], "sort": "scission of its Ru–O bond", "lengths_at_its_top_Å": {"Ru–O, parting": 2.25}, "bader_charge_of_the_gas's_atoms_at_its_end_e": -2.15, "barrier_eV": {"r²SCAN+rVV10": 0.22, "rev-vdW-DF2": 0.26, "optB88-vdW": 0.3, "spread": "0.08 eV (36%)"}, "top_eV": {"r²SCAN+rVV10": -3.45, "rev-vdW-DF2": -2.37, "optB88-vdW": -2.46, "spread": "1.08 eV (31%)"}, "reaction_energy_eV": {"r²SCAN+rVV10": -4.26, "rev-vdW-DF2": -3.15, "optB88-vdW": -3.24, "spread": "1.11 eV (26%)"}, "vibrations": "calculated", "log10_prefactor_per_second_at_250_C": 12.0, "notes_on_the_results": {"doubts": ["One of its bonds parts where no saddle was located, so its saddle is that of another stage.", "Its reaction energy is that of a lower form of the product, to which no way was calculated."]}}, "log10_rate_of_the_fastest_reaction_per_site_per_second": {"r²SCAN+rVV10": [4.3, 4.2, 4.1], "rev-vdW-DF2": [4.3, 4.2, 3.9], "optB88-vdW": [4.3, 4.1, 3.7], "spread": [0.0, 0.1, 0.4]}}, "SiO₂": {"cell": "1.45 nm², 101 atoms before the gas, 1×1 k-points and 540 eV", "whole_molecule": {"held_by": "no bond or hydrogen bond, going by distances", "shortest_distances_Å": {"its Ru to the face's O": 3.24}, "bader_charge_of_the_bound_molecule_e": -0.02, "binding_energy_eV": {"r²SCAN+rVV10": -0.64, "rev-vdW-DF2": -0.49, "optB88-vdW": -0.7, "HSE06-D3(BJ)": -0.7, "ωB97M-V": -0.62, "spread": "0.21 eV (33%)"}, "vibrations": "calculated", "desorption": {"log10_prefactor_per_second_at_250_C": 15.2, "log10_rate_constant_per_second": {"r²SCAN+rVV10": [8.9, 10.1, 10.9], "rev-vdW-DF2": [10.6, 11.5, 12.1], "optB88-vdW": [8.2, 9.5, 10.4], "HSE06-D3(BJ)": [8.2, 9.6, 10.5], "ωB97M-V": [9.1, 10.3, 11.1], "spread": [2.4, 2.0, 1.7]}}}, "fastest_reaction_by_r²SCAN+rVV10_at_250_C": {"equation": "O–H* + RuO₄ → O–RuO₃(OH)*", "doubts": ["Some of these results are doubtful; see the notes after them."], "sort": "addition of the face's O–H to its oxo ligand", "lengths_at_its_top_Å": {"O–H, parting": 1.39, "H–O, forming": 1.07, "Ru–O, forming": 2.22}, "bader_charge_of_the_gas's_atoms_at_its_end_e": -0.1, "barrier_eV": {"r²SCAN+rVV10": 1.28, "rev-vdW-DF2": 1.2, "optB88-vdW": 1.24, "HSE06-D3(BJ)": 1.5, "ωB97M-V": 1.59, "spread": "0.39 eV (30%)"}, "top_eV": {"r²SCAN+rVV10": 0.64, "rev-vdW-DF2": 0.71, "optB88-vdW": 0.53, "HSE06-D3(BJ)": 0.81, "ωB97M-V": 0.97, "spread": "0.44 eV (69%)"}, "reaction_energy_eV": {"r²SCAN+rVV10": 0.51, "rev-vdW-DF2": 0.62, "optB88-vdW": 0.41, "HSE06-D3(BJ)": 0.64, "ωB97M-V": 0.67, "spread": "0.26 eV (51%)"}, "vibrations": "calculated", "log10_prefactor_per_second_at_250_C": 11.0, "notes_on_the_results": {"doubts": ["By r²SCAN+rVV10 at 250 °C its product mostly falls back, so its rate rests on the assumed further step, and would be higher if that is quicker."]}}, "log10_rate_of_the_fastest_reaction_per_site_per_second": {"r²SCAN+rVV10": [-19.1, -17.8, -16.9], "rev-vdW-DF2": [-20.4, -18.8, -17.7], "optB88-vdW": [-17.9, -16.8, -16.0], "HSE06-D3(BJ)": [-20.7, -19.1, -17.9], "ωB97M-V": [-21.1, -19.4, -18.2], "spread": [3.2, 2.6, 2.2]}}}, "co_reactant_on_the_clean_surface": {"Cu(100)": {"cell": "1.01 nm², 64 atoms before the gas, 4×4 k-points and 510 eV", "whole_molecule": {"held_by": "no bond or hydrogen bond, going by distances", "shortest_distances_Å": {"its H to the face's Cu": 1.81}, "its_most_stretched_bond": "H–H, by 6%", "bader_charge_of_the_bound_molecule_e": -0.02, "binding_energy_eV": {"r²SCAN+rVV10": -0.08, "rev-vdW-DF2": 0.05, "optB88-vdW": 0.08, "spread": "0.16 eV"}, "vibrations": "calculated", "desorption": {"log10_rate_constant_per_second": {"r²SCAN+rVV10": ["at once", "at once", "at once"], "rev-vdW-DF2": ["at once", "at once", "at once"], "optB88-vdW": ["at once", "at once", "at once"]}}}, "fastest_reaction_by_r²SCAN+rVV10_at_250_C": {"equation": "H₂ → H* + H*", "doubts": ["Some of these results are doubtful; see the notes after them."], "sort": "scission of its H–H bond", "lengths_at_its_top_Å": {"H–H, parting": 1.08}, "bader_charge_of_the_gas's_atoms_at_its_end_e": -0.6, "barrier_eV": {"r²SCAN+rVV10": 0.32, "rev-vdW-DF2": 0.39, "optB88-vdW": 0.46, "spread": "0.14 eV (44%)"}, "top_eV": {"r²SCAN+rVV10": 0.23, "rev-vdW-DF2": 0.44, "optB88-vdW": 0.54, "spread": "0.31 eV (135%)"}, "reaction_energy_eV": {"r²SCAN+rVV10": -0.64, "rev-vdW-DF2": -0.31, "optB88-vdW": -0.18, "spread": "0.46 eV (72%)"}, "vibrations": "calculated", "log10_prefactor_per_second_at_250_C": 12.0, "notes_on_the_results": {"doubts": ["By r²SCAN+rVV10 at 250 °C its H could return within a second, so its rate holds only if that H is carried off."]}}, "log10_rate_of_the_fastest_reaction_per_site_per_second": {"r²SCAN+rVV10": [1.9, 2.3, 2.5], "rev-vdW-DF2": [-0.6, 0.2, 0.9], "optB88-vdW": [-1.8, -0.7, 0.1], "spread": [3.7, 3.0, 2.4]}}}, "comparison": {"about": "These are calculated steps on ideal slabs, and no forecast of whether or where a film grows, even where the methods agree. A rule that we built on such steps called 22 of 50 published cases of selective deposition rightly (44%), where always saying “no selectivity” gets 25. What follows comes from the same states as the rates above. The precursor's uptake is how often an empty site gains it for at least a second. Where the bound molecule stays that long, every collision is assumed to count, less any that a calculated saddle before that state turns back. Otherwise it's the collisions times the chance of its likeliest reaction that leaves its central atom there. It has a range where a product can fall back or carry that atom off, or where the whole molecule, if it ignored its neighbours, would fill most sites but leaves within a second, as the further step that uses that state up takes a second or no time. Where r²SCAN+rVV10 has a by-product leave within that second, its calculated exit is the further step, and gives no range.", "log10_of_the_precursor's_uptake_on_Cu(100)_over_that_on_SiO₂": {"r²SCAN+rVV10": ["11.3 to 23.4", "10.0 to 22.0", "9.1 to 21.1"], "rev-vdW-DF2": ["12.2 to 24.7", "10.7 to 23.1", "9.6 to 21.9"], "optB88-vdW": ["10.1 to 22.2", "9.0 to 21.1", "8.2 to 20.3"], "spread": [2.5, 2.0, 1.6]}, "at_250_C": "By r²SCAN+rVV10, on Cu(100) the precursor binds by 3.7 eV and stays, and is assumed to be taken up at every collision, which is an upper limit, as any barrier on its way in is left out. On SiO₂ the precursor is taken up by reacting (O–H* + RuO₄ → O–RuO₃(OH)*), at under 10^-10 s⁻¹, or at about 10^-6 s⁻¹ if that product, which can fall back, is used up at once. Its calculated uptake is at least tenfold faster on Cu(100) by all 3 methods."}, "run_times": {"about": "Measured hours of all the calculations that this pair draws on, most of which other records share. A card is a GPU.", "programs": ["dft", "dft", "PET-MAD-S 1.6.0", "dft-python", "simple-dftd3 1.7"], "r²SCAN+rVV10": {"core_hours": 404.59}, "rev-vdW-DF2": {"core_hours": 37.04}, "optB88-vdW": {"core_hours": 43.9}, "HSE06-D3(BJ)": {"core_hours": 0.04, "card_hours": 0.03}, "ωB97M-V": {"core_hours": 0.08, "card_hours": 0.05}, "searches, and other runs": {"core_hours": 104.68, "card_hours": 0.03}}}